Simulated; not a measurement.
{"formula": "GdPaTe4", "space_group": "Imm2", "property": "plasma frequency and Fermi velocity", "method": {"name": "r²SCAN+rVV10", "program": "The DFT code and BoltzTraP2 26.3.1", "known_error": "In our tests on 28 metals, its plasma frequencies missed the measured ones by 13% in the median and were mostly too high, most of all in the magnets Fe and FeSn, at 1.7 and 2.6 times the measured."}, "notes": ["BoltzTraP2 interpolated the bands from 1455 irreducible k-points. The sums over the Fermi surface are at 300 K, without spin–orbit coupling. The plasma frequency is Drude's, unscreened. All electrons are taken to have one mean free path λ, which isn't calculated. Correlations that make electrons heavier are left out.", "In reality an actinide's 5f bands are much changed by spin–orbit coupling and by correlation, which are left out, so these figures are only a rough guide wherever those bands reach the Fermi level.", "These are the figures of the magnetic order that is given, and can change much with that order.", "The remaining notes are on the crystal's structure and ground state.", "Few compounds of Pa have been made, so a missing competing phase is likelier than usual.", "A partly filled 5f shell has several states in r²SCAN, and a calculation can end in one that is up to 0.1 eV per atom above the lowest, with another gap and another ranking of the magnetic orders. In our tests, r²SCAN's volumes for metals with moments on uranium, plutonium or americium ran from 6% too small to 15% too large.", "The ground state's moments on protactinium are the spins alone, without the orbital moments that spin–orbit coupling brings. The real moments on protactinium, and their order, may be quite different, and in many such metals they vanish.", "DFT can miss strong correlation in the 5f bands of protactinium, so the real states at the Fermi level may be quite different.", "r²SCAN+rVV10 can give a metal moments that are too large, or that the real one lacks, and can choose the wrong order."], "caution": "Some of these results are doubtful; see the notes after them.", "structure": {"cell": {"a": 4.173, "b": 6.144, "c": 14.228}, "sites": [["Gd", "2a", 0, 0, 0], ["Pa", "2a", 0, 0, 0.2738], ["Te", "2b", 0, 0.5, 0.3402], ["Te", "2b", 0, 0.5, 0.9328], ["Te", "4d", 0, 0.2518, 0.6397]], "relaxed_in": "r²SCAN+rVV10", "starting_structure": "a guess, made by putting other elements into another crystal's structure, and relaxing or resizing it with learned potentials"}, "values": {"plasma_frequency_eV": 2.65, "rms_fermi_velocity_1e5_m_per_s": 6.01, "resistivity_times_mean_free_path_1e-16_ohm_m2": 54.4, "lowest_plasma_frequency_eV": 0.26, "highest_plasma_frequency_eV": 4.55, "resistivity_times_mean_free_path_along_best_axis_1e-16_ohm_m2": 19.2, "resistivity_times_mean_free_path_along_worst_axis_1e-16_ohm_m2": null, "spin_polarisation_of_current_percent": -48}, "ground_state": {"method": "r²SCAN+rVV10", "program": "dft", "energy_above_hull_meV_per_atom": 0, "magnetic_order": "ferromagnetic", "kind_of_order_is_decided_in_this_method": false}, "notes_on_the_results": {"notes": ["The plasma frequency is 4.55 eV along b, 0.55 along a and 0.26 along c, with a root mean square of 2.65.", "The resistivity times λ is 19.2 × 10⁻¹⁶ Ω m² along b, 423 along a and 1200 along c, with a harmonic mean of 54.4. A product of over 999 isn't given as a value, since it is only rough, and the k-mesh's noise can make it far too low.", "The mean plasma frequency is 1.35 eV for the majority spin and 2.28 eV for the minority spin, which add in squares. In these sums the two spins have 0.16 and 0.07 states per eV and atom, with root-mean-square velocities of 3.66 and 9.49 × 10⁵ m/s. With one relaxation time, the current's spin polarisation is 48%, in favour of the minority spin.", "Its free electrons move almost only along one direction. Such a metal often opens a gap by a Peierls distortion, which needs a larger cell or less symmetry than the relaxation allows.", "The remaining notes are on the crystal's structure and ground state.", "The magnetic order is undecided, since the lowest states are too close to rank with confidence."]}, "run_times": {"this_property": ["r²SCAN+rVV10 single point with band energies, 8 runs (6 atoms, 512 k-points, spin-polarised): from 26 s (bands at 77 k-points) to 1.9 min (bands at 320 k-points) on 16 vCPUs (Intel Xeon), summing to 9.4 min.", "BoltzTraP2, band interpolation and Boltzmann transport, 4 runs (6 atoms, 7 bands): from 5 s (77 irreducible k-points) to 14 s (1,455 irreducible k-points) on 4 vCPUs (Intel Xeon), summing to 31 s.", "Together these used 2.5 vCPU-hours."]}}